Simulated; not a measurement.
{"formula": "TiV2S4", "space_group": "C2/m", "property": "magnetic moments under pressure", "method": {"name": "r²SCAN, from cells of slightly less and more volume with the shape and atoms relaxed, at 0 K", "program": "dft", "known_error": "In our tests of r²SCAN on three strongly magnetic metals, the net moment's fall with pressure was within 12% of the measured one in two of them, but three times too small in YFe₂, and in 29 crystals whose d ln m/d ln V was 1 or more, another meta-GGA found no magnetic order in half, and typically differed by a factor of two in the rest."}, "notes": ["The remaining notes are on the crystal's structure and ground state.", "Without a U, r²SCAN can turn an insulating sulfide or selenide with moments into a metal, as r²SCAN did GaV₄S₈ in our tests, though most such metals had no gap in HSE06 either.", "r²SCAN can give a metal moments that are too large, or that the real one lacks, and can choose the wrong order."], "values": {"log_moment_slope_with_log_volume": 0.8, "hydrostatic_bulk_modulus_GPa": 84.4}, "structure": {"cell": {"a": 12.833, "b": 3.506, "c": 6.031, "beta": 118.18}, "sites": [["Ti", "2a", 0, 0, 0], ["V", "4i", 0.2577, 0, 0.2804], ["S", "4i", 0.1204, 0, 0.4514], ["S", "4i", 0.3702, 0, 0.0314]], "relaxed_in": "r²SCAN", "starting_structure": "a guess, made by putting other elements into another crystal's structure, and relaxing or resizing it with learned potentials"}, "ground_state": {"method": "r²SCAN", "program": "dft", "energy_above_hull_meV_per_atom": 33, "magnetic_order": "antiferromagnetic"}, "notes_on_the_results": {"notes": ["With 2% less and more volume (steps of 0.02 in ln V), and the shape and atoms relaxed, in the same magnetic order, the pressure changes by +1.75 and −1.63 GPa, which is a bulk modulus of 84.4 GPa. Each 1% of volume changes a by 0.34%, b by 0.38% and c by 0.38%, and the angles too.", "The integral of the spin density's size, which is 0.71 μB per atom, changes by −1.69% when squeezed and by +1.51% when stretched, so d ln m/d ln V is 0.80."]}, "run_times": {"this_property": ["r²SCAN relaxation in a fixed cell, 9 runs (7 atoms, 768 k-points, spin-polarised): from 15 s (2 steps) to 1.9 min (4 steps) on 16 vCPUs, summing to 6.8 min."]}}